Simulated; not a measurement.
{"formula": "ZrW6Mo", "space_group": "P4/mmm", "property": "Bader charges", "method": {"name": "r²SCAN, with Bader's analysis of the density", "program": "our DFT code", "known_error": "In our tests on over 100 crystals, our DFT code's and VASP's mean charges of an element differed by 0.01 e in the median, and by about 0.3 e at most, in perchlorates, where our DFT code's match a calculation with all the electrons."}, "notes": ["Sites are numbered by element in the order of the structure's list, and are given only where an element's atoms differ by 0.05 e or more.", "A Bader charge is not an oxidation state: in a salt it's usually smaller, and in an alloy it also counts how the atoms share the space.", "Our own script averages the atoms' charges, and gives any maximum of the density on a bond between two like atoms of a non-metal or metalloid to those atoms.", "Electrons between the atoms, as in an electride, count as an atom's unless the density has a maximum there.", "The values leave out spin–orbit coupling."], "values": {"mean_charges_e": {"Zr": 1.26, "W": -0.24, "Mo": 0.16}, "charges_of_unlike_sites_e": {"W1": -0.1, "W2": -0.29, "W3": -0.26}, "mean_basin_volumes_Å3": {"Zr": 12.4, "W": 17.3, "Mo": 15.0}}, "structure": {"cell": {"a": 4.523, "c": 6.416}, "sites": [["Zr", "1a", 0, 0, 0], ["W", "1b", 0, 0, 0.5], ["W", "1c", 0.5, 0.5, 0], ["W", "4i", 0, 0.5, 0.2566], ["Mo", "1d", 0.5, 0.5, 0.5]], "relaxed_in": "r²SCAN", "starting_structure": "a calculated one from the Open Quantum Materials Database"}, "ground_state": {"method": "r²SCAN", "program": "our DFT code", "energy_above_hull_meV_per_atom": 85, "magnetic_order": "none"}, "run_times": {"this_property": ["Our DFT code, r²SCAN single point with Bader charges (8 atoms, 640 k-points): 45 s on 4 vCPUs (AMD EPYC)."]}}